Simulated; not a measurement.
{"material": "amorphous Zn₃₉Ga₃₁In₁₆Sn₁₄ oxide", "family": "amorphous oxide semiconductors", "design": {"base": "Zn", "second": "In", "second_percent": 16, "third": "Sn", "third_percent": 14, "fourth": "Ga", "fourth_percent": 31}, "nominal_atomic_percent": {"Ga": 13.05, "In": 6.74, "O": 57.89, "Sn": 5.89, "Zn": 16.42}, "method": "One cell of this glass, which learned potentials quenched from the melt and DFT then relaxed. One cell's values scatter about the glass's. Springs kept the hot anions from pairing. So fast a quench leaves more disorder than a real glass has, and the composition may really crystallise or unmix. VASP then calculated the cells in r²SCAN+rVV10 at one k-point, without spin. A cell counts as relaxed if no force is over 0.15 eV/Å. A learned potential proposes how the ions follow a strain or a field, and directions in which it slides are pinned. That can leave one cell's modulus a fifth too high. The moduli are Voigt's averages, an upper bound. Neighbours are counted within 1.32 times the cation's usual distance to its three nearest anions, and their means are over the cations. The mean bond length averages each kind of bond's median. The formation energy is from the elements' crystals and molecules, whose runs had their own cutoff and k-meshes, with no correction. The electrons' responses are plain r²SCAN's. ε∞ is from our DFT code, by perturbation theory on a 3×3×3 mesh, with the cells as VASP had relaxed them. The ions' part of κ is VASP's, with Born charges from a finite field at one k-point. The spectrum is VASP's, of independent electrons on a 3×3×3 mesh, with the empty bands raised by HSE06's shift. Tauc's line is fitted where α is 30,000 to 200,000 per cm, and no gap is given where it ends well below the cells' lowest transitions. The index is at 633 nm, from our DFT code's ε∞, with that spectrum's dispersion.", "check_against_measurements": {"summary": "Against measurements on dense films and bulk glasses of oxides and oxynitrides, this method's mean error, and its root-mean-square error in a change, were: density 1% low and 5% (45 cases); Young's modulus 18% low and 21% (29 cases); index 1% high and 3% (34 cases); dielectric constant κ 3% low and 37% (76 cases); Tauc gap 13% low and 23% (31 cases, and 1 with no value). Over amorphous materials of all sorts, they were 1% high and 2% for 50 bond lengths, and 1% high and 13% for 53 coordination numbers. No formation energy or thermal conductivity was compared. Those cases had ε∞ from VASP's finite field at one k-point, so the index and κ with our DFT code's ε∞ haven't been compared with measurements.", "properties": {"density": {"bar": "met", "least_change_taken_as_resolved": "12%"}, "Young's modulus": {"bar": "missed, with an error in a change of 21% (23% among films), against a bar of 11% and 64% for predicting no change", "least_change_taken_as_resolved": "26%"}, "refractive index": {"bar": "missed, with an error in a change of 4.1% among films, against a bar of 3.5% and 19% for predicting no change", "least_change_taken_as_resolved": "7%"}, "dielectric constant κ": {"bar": "missed, with an error in a change of 37% (45% among films), against a bar of 15% and 90% for predicting no change", "least_change_taken_as_resolved": "57%"}, "mean bond length": {"bar": "missed, with an error in a change of 2.7% among films, against a bar of 2% and 22% for predicting no change", "least_change_taken_as_resolved": "4%"}, "mean coordination number": {"bar": "missed, with an error in a change of 13% (15% among films), against a bar of 10% and 69% for predicting no change", "least_change_taken_as_resolved": "17%"}}}, "atoms_in_the_cell": {"Ga": 14, "In": 6, "O": 59, "Sn": 6, "Zn": 17}, "density_g_per_cm3": 5.941, "youngs_modulus_gpa": 101.676, "mean_coordination": 4.907, "mean_bond_length_angstrom": 2.012, "formation_energy_ev_per_atom": -1.781, "static_dielectric_constant": 16.25, "refractive_index": 2.062, "bulk_modulus_gpa": 99.606, "shear_modulus_gpa": 38.228, "electronic_dielectric_constant": 4.064, "hse06_gap_between_levels_at_gamma_ev": 2.644, "failures": [], "structure_from_the_learned_potential": {"cubic_cell_side_angstrom": 10.761, "positions_angstrom": {"Ga": [[10.571, 2.915, 7.976], [4.043, 0.304, 2.271], [7.46, 8.945, 8.54], [4.476, 8.317, 3.911], [3.67, 4.817, 7.057], [10.243, 8.638, 9.492], [3.065, 2.304, 0.2], [1.515, 10.55, 10.34], [7.935, 2.689, 9.552], [7.443, 7.703, 0.221], [1.017, 0.801, 2.685], [7.949, 4.71, 1.553], [2.538, 10.305, 5.199], [10.511, 4.969, 4.344]], "In": [[4.038, 8.065, 10.209], [9.206, 5.559, 9.49], [8.813, 2.041, 3.998], [10.388, 0.028, 6.959], [0.091, 8.234, 4.43], [2.704, 1.994, 7.998]], "O": [[3.632, 3.49, 9.427], [1.498, 4.236, 4.021], [10.135, 7.205, 8.455], [5.671, 7.616, 0.584], [2.484, 1.017, 1.573], [6.677, 2.937, 5.643], [8.551, 6.27, 0.615], [3.611, 8.52, 8.249], [0.333, 5.506, 10.554], [3.532, 6.033, 5.695], [5.029, 5.381, 8.095], [7.597, 4.348, 8.699], [6.151, 0.247, 6.258], [5.843, 9.93, 9.038], [6.158, 2.084, 8.831], [4.817, 2.02, 0.709], [8.827, 0.583, 5.465], [9.399, 3.715, 5.141], [0.282, 9.855, 2.9], [7.946, 8.662, 1.842], [7.772, 1.19, 10.709], [8.51, 9.197, 10.141], [4.778, 4.004, 3.782], [7.469, 3.299, 2.903], [7.265, 5.748, 5.847], [3.432, 3.115, 6.323], [2.55, 9.213, 0.334], [2.168, 5.61, 7.992], [6.091, 4.493, 0.764], [0.995, 7.158, 2.883], [10.69, 8.368, 0.532], [8.679, 9.619, 7.351], [0.038, 6.402, 5.426], [8.8, 8.481, 4.59], [3.376, 6.18, 0.03], [0.019, 0.45, 0.603], [4.118, 6.793, 3.002], [7.072, 5.858, 2.929], [6.364, 8.452, 6.869], [0.967, 9.508, 5.838], [6.226, 9.015, 3.998], [3.389, 0.393, 6.717], [8.873, 3.572, 0.238], [0.781, 1.849, 6.766], [2.913, 0.85, 9.721], [9.001, 1.922, 8.122], [5.346, 10.277, 1.146], [10.043, 4.622, 7.694], [1.153, 3.025, 9.186], [5.186, 1.21, 3.401], [3.773, 8.842, 5.592], [1.997, 1.05, 4.276], [0.477, 10.057, 8.843], [8.454, 0.472, 2.47], [7.321, 7.176, 9.063], [3.262, 9.618, 3.238], [2.224, 3.752, 0.964], [10.555, 2.195, 2.685], [9.911, 4.998, 2.569]], "Sn": [[7.575, 9.674, 5.599], [9.561, 9.78, 1.45], [6.616, 4.568, 4.397], [4.798, 9.789, 7.212], [2.102, 4.859, 9.952], [5.885, 0.723, 10.354]], "Zn": [[4.936, 5.972, 1.386], [3.154, 5.35, 3.918], [4.883, 2.189, 5.06], [7.612, 7.549, 3.434], [0.701, 3.859, 2.055], [8.327, 4.368, 6.749], [1.744, 2.721, 5.177], [7.188, 1.705, 7.088], [9.337, 1.861, 1.042], [5.554, 4.23, 9.583], [5.567, 2.976, 2.194], [0.431, 6.158, 7.255], [6.417, 6.471, 7.439], [6.738, 10.299, 2.511], [1.927, 8.502, 1.965], [10.596, 6.514, 1.385], [2.992, 7.397, 6.867]]}}, "structure_relaxed_by_dft": {"cubic_cell_side_angstrom": 10.74, "positions_angstrom": {"Ga": [[10.55, 2.901, 7.986], [4.017, 0.296, 2.233], [7.463, 8.932, 8.524], [4.471, 8.301, 3.894], [3.675, 4.802, 7.046], [10.244, 8.638, 9.477], [3.047, 2.311, 0.184], [1.536, 10.546, 10.345], [7.906, 2.684, 9.539], [7.431, 7.697, 0.226], [1.004, 0.801, 2.689], [7.946, 4.7, 1.568], [2.549, 10.286, 5.166], [10.478, 4.968, 4.347]], "In": [[4.036, 8.039, 10.178], [9.181, 5.557, 9.474], [8.795, 2.041, 3.992], [10.384, 0.033, 6.95], [0.095, 8.228, 4.419], [2.704, 1.977, 7.973]], "O": [[3.625, 3.489, 9.401], [1.479, 4.24, 4.007], [10.112, 7.2, 8.44], [5.659, 7.58, 0.571], [2.437, 0.983, 1.517], [6.641, 2.935, 5.642], [8.545, 6.264, 0.623], [3.601, 8.502, 8.227], [0.327, 5.501, 10.541], [3.554, 6.014, 5.666], [5.024, 5.395, 8.088], [7.583, 4.344, 8.671], [6.152, 0.247, 6.238], [5.84, 9.916, 9.008], [6.122, 2.091, 8.815], [4.783, 1.994, 0.737], [8.83, 0.58, 5.444], [9.383, 3.698, 5.151], [0.263, 9.834, 2.904], [7.925, 8.645, 1.849], [7.722, 1.194, 10.711], [8.504, 9.209, 10.132], [4.742, 3.979, 3.764], [7.447, 3.295, 2.918], [7.253, 5.75, 5.82], [3.424, 3.102, 6.307], [2.559, 9.182, 0.334], [2.166, 5.594, 7.973], [6.096, 4.463, 0.755], [0.995, 7.119, 2.888], [10.682, 8.363, 0.543], [8.685, 9.601, 7.33], [0.031, 6.407, 5.425], [8.787, 8.441, 4.593], [3.374, 6.164, 0.035], [10.735, 0.456, 0.59], [4.073, 6.792, 2.967], [7.011, 5.85, 2.919], [6.366, 8.436, 6.857], [0.975, 9.502, 5.82], [6.222, 8.997, 3.997], [3.411, 0.408, 6.683], [8.867, 3.57, 0.23], [0.789, 1.851, 6.758], [2.967, 0.829, 9.683], [8.972, 1.902, 8.112], [5.327, 10.229, 1.124], [10.042, 4.615, 7.693], [1.157, 2.987, 9.206], [5.181, 1.161, 3.397], [3.783, 8.822, 5.581], [2.022, 1.071, 4.25], [0.504, 10.058, 8.823], [8.43, 0.48, 2.476], [7.338, 7.155, 9.05], [3.237, 9.596, 3.23], [2.225, 3.756, 0.98], [10.53, 2.204, 2.69], [9.856, 4.988, 2.572]], "Sn": [[7.576, 9.655, 5.585], [9.527, 9.769, 1.449], [6.568, 4.558, 4.395], [4.795, 9.766, 7.191], [2.095, 4.857, 9.943], [5.841, 0.721, 10.325]], "Zn": [[4.942, 5.944, 1.398], [3.129, 5.342, 3.886], [4.857, 2.14, 5.063], [7.591, 7.526, 3.431], [0.687, 3.864, 2.044], [8.322, 4.373, 6.736], [1.733, 2.732, 5.162], [7.174, 1.709, 7.072], [9.324, 1.865, 1.034], [5.548, 4.232, 9.562], [5.563, 2.956, 2.189], [0.438, 6.159, 7.245], [6.411, 6.473, 7.422], [6.699, 10.313, 2.524], [1.948, 8.436, 1.953], [10.557, 6.516, 1.391], [3.0, 7.373, 6.842]]}}, "run_times": ["r²SCAN response to a field in our DFT code, 4 runs (100 to 102 atoms): 30 to 32 s each on one H100."]}